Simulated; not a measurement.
{"subject": "Segregation of Sn to the coincidence interface of Cu(111) with two sheets of graphene", "series": ["Guests at the coincidence interface of Cu(111) with two sheets of graphene, in which the guest changes", "Sn at the interfaces of Cu (fcc), in which the other material or the faces that meet changes"], "method": "Plane-wave PAW r²SCAN+rVV10, at a cutoff of 450 eV, with no spin–orbit coupling, zero-point energy or entropy. The periodic cell has 136 sites and one guest for every 0.66 nm² of the interface, 8.7 Å from its images. Its size is fixed, and its second interface, whose atoms are held, is 15.5 Å away across the Cu. The learned potential PET-MAD proposed forms at the interface from 23 starts. r²SCAN+rVV10 relaxed 6 of those forms, mostly the likeliest to be lowest. The perfect crystal, in a cell of 108 sites, was searched likewise. The starts had the guest both on sites and in holes, and an atom that it replaces goes to the perfect crystal. A guest beside a vacancy wasn't tried, and a large one may lie lower there. Nor was it tried on the sites of the C or inside that, where it may lie lower. Relaxations ran to 0.015 eV/Å, looser than the program's default, on 6 k-points with a Gaussian smearing of 0.25 eV. Each energy is a single point on 36 k-points, at a smearing of 0.15 eV, with a search for lower electronic states, extrapolated to no smearing. In those the program solves a few k-points and interpolates to the rest, which isn't its default, and the search's trials take a coarser mesh. The other cells' meshes are about as dense. The other methods are such single points on r²SCAN+rVV10's lowest structures, scaled to their own volume of Cu: rev-vdW-DF2 (390 eV, lengths × 1.0138) and RPBE+D4 (390 eV, lengths × 0.998). Neighbours are an element's atoms up to 1.25 times as far as its nearest. A segregation energy is a form's energy less that of the guest's lowest form in the perfect crystal, so a negative one means that the interface binds it. Whether the guest would dissolve or precipitate isn't tested.", "known_errors": "In our tests on 6 cases at interfaces, twice the area moved the lowest segregation energy by 0.04 eV on average (8% of the mean size, and at most 0.11 eV), and the change in the work of separation by 0.07 eV on average (8% of the mean size, and at most 0.18 eV). Harder searches on other potentials found a form over 0.05 eV lower, in the bulk or at the interface, in none of 20 random cases, and on the faces in 4 of 20. None of those tests had a compound wire or SiO2. ", "lab_check": "Too few measurements could be compared to pass or fail our segregation energies at interfaces. Against the only one, a loosely measured enthalpy at Al's interface with Al₂O₃, r²SCAN bound the guest too weakly, by 57% of the measured size.", "clean_interface": {"method": "r²SCAN+rVV10", "surface_cells_of_wire_and_partner": [12, 13], "angle_between_their_shortest_lattice_vectors_deg": 16.1, "wire_strain_percent": 0, "partner_principal_strains_percent": [-1.5, -1.5], "wire_thickness_A": 15.5, "partner_thickness_A": 6.6, "wire_atoms_in_a_full_layer": 12, "wire_atoms_added_at_the_interface": 0, "wires_outer_layers": [{"atoms": 12, "spacing_from_the_partners_first_layer_A": 3.26}], "pairs_across_the_interface": {"Cu-C": {"shortest_A": 3.28}}, "work_of_separation_J_m2": 0.49, "work_of_parting_one_layer_within_the_wire_J_m2": 3.25, "found_by": "learned potentials' searches over translations and the number of the wire's atoms, with the lowest forms relaxed in r²SCAN+rVV10. The orientation and termination were chosen, and the interface was kept sharp."}, "in_the_perfect_crystal": [{"form": "in place of Cu", "r²SCAN+rVV10": {"site_without_the_guest": {"neighbours": "12 Cu at a mean 2.52 Å", "Voronoi_volume_A3": 11.3}, "guest_to_neighbours_A": {"Cu": [2.6, 2.6, 2.6, 2.6, 2.6, 2.6, 2.6, 2.6, 2.6, 2.6, 2.6, 2.6]}, "guest_Voronoi_volume_A3": 12.5, "largest_move_of_the_host_A": 0.09, "guest_Bader_charge_e": 0.37, "guest_Hirshfeld_moment_muB": 0.0}, "rev-vdW-DF2": {"guest_Hirshfeld_moment_muB": 0.0}, "RPBE+D4": {"guest_Hirshfeld_moment_muB": 0.0}}], "at_the_interface": [{"form": "in place of Cu, 1.6 Å from the plane (the roomiest site)", "such_places_per_nm2": 4.56, "r²SCAN+rVV10": {"site_without_the_guest": {"neighbours": "9 Cu at a mean 2.51 Å and 8 C at a mean 3.72 Å", "Voronoi_volume_A3": 14.2}, "guest_off_that_site_A": 0.33, "guest_to_neighbours_A": {"Cu": [2.6, 2.6, 2.6, 2.6, 2.6, 2.6, 2.82, 2.82, 2.82], "C": [3.11, 3.23, 3.42, 3.52, 3.62, 3.73, 3.79, 3.88]}, "guest_Voronoi_volume_A3": 16.3, "largest_move_of_the_host_A": 0.17, "guest_Bader_charge_e": 0.29, "guest_Hirshfeld_moment_muB": 0.0, "segregation_energy_eV": -1.19}, "rev-vdW-DF2": {"guest_Hirshfeld_moment_muB": 0.0}, "RPBE+D4": {"guest_Hirshfeld_moment_muB": 0.0}}, {"form": "in place of Cu, 1.6 Å from the plane", "such_places_per_nm2": 4.56, "r²SCAN+rVV10": {"site_without_the_guest": {"neighbours": "9 Cu at a mean 2.51 Å and 8 C at a mean 3.72 Å", "Voronoi_volume_A3": 14.2}, "guest_off_that_site_A": 0.33, "guest_to_neighbours_A": {"Cu": [2.6, 2.6, 2.6, 2.6, 2.6, 2.61, 2.82, 2.82, 2.82], "C": [3.11, 3.25, 3.4, 3.5, 3.65, 3.75, 3.79]}, "guest_Voronoi_volume_A3": 16.3, "largest_move_of_the_host_A": 0.17, "guest_Bader_charge_e": 0.29, "guest_Hirshfeld_moment_muB": 0.0, "segregation_energy_eV": -1.19}}, {"form": "in place of Cu, 1.6 Å from the plane", "such_places_per_nm2": 4.56, "r²SCAN+rVV10": {"site_without_the_guest": {"neighbours": "9 Cu at a mean 2.51 Å and 8 C at a mean 3.69 Å", "Voronoi_volume_A3": 14.2}, "guest_off_that_site_A": 0.33, "guest_to_neighbours_A": {"Cu": [2.6, 2.6, 2.6, 2.6, 2.6, 2.61, 2.81, 2.82, 2.82], "C": [3.17, 3.17, 3.48, 3.48, 3.66, 3.66, 3.76, 3.76]}, "guest_Voronoi_volume_A3": 16.3, "largest_move_of_the_host_A": 0.18, "guest_Bader_charge_e": 0.29, "guest_Hirshfeld_moment_muB": 0.0, "segregation_energy_eV": -1.19}}, {"form": "in place of Cu, 1.6 Å from the plane", "such_places_per_nm2": 4.56, "r²SCAN+rVV10": {"site_without_the_guest": {"neighbours": "9 Cu at a mean 2.51 Å and 8 C at a mean 3.70 Å", "Voronoi_volume_A3": 14.2}, "guest_off_that_site_A": 0.33, "guest_to_neighbours_A": {"Cu": [2.6, 2.6, 2.6, 2.6, 2.6, 2.6, 2.81, 2.82, 2.82], "C": [3.24, 3.26, 3.38, 3.43, 3.54, 3.57, 3.84, 3.88]}, "guest_Voronoi_volume_A3": 16.2, "largest_move_of_the_host_A": 0.18, "guest_Bader_charge_e": 0.29, "guest_Hirshfeld_moment_muB": 0.0, "segregation_energy_eV": -1.18}}, {"form": "in place of Cu, 3.7 Å from the plane", "such_places_per_nm2": 4.56, "r²SCAN+rVV10": {"site_without_the_guest": {"neighbours": "12 Cu at a mean 2.51 Å", "Voronoi_volume_A3": 11.2}, "guest_to_neighbours_A": {"Cu": [2.59, 2.59, 2.59, 2.59, 2.59, 2.59, 2.61, 2.61, 2.61, 2.63, 2.63, 2.63]}, "guest_Voronoi_volume_A3": 12.5, "largest_move_of_the_host_A": 0.17, "guest_Bader_charge_e": 0.41, "guest_Hirshfeld_moment_muB": 0.0, "segregation_energy_eV": 0.17}}, {"form": "in place of Cu, 3.7 Å from the plane (the tightest site)", "such_places_per_nm2": 4.56, "r²SCAN+rVV10": {"site_without_the_guest": {"neighbours": "12 Cu at a mean 2.51 Å", "Voronoi_volume_A3": 11.2}, "guest_to_neighbours_A": {"Cu": [2.59, 2.59, 2.59, 2.59, 2.59, 2.59, 2.61, 2.61, 2.61, 2.63, 2.63, 2.63]}, "guest_Voronoi_volume_A3": 12.5, "largest_move_of_the_host_A": 0.17, "guest_Bader_charge_e": 0.41, "guest_Hirshfeld_moment_muB": 0.0, "segregation_energy_eV": 0.17}}], "lowest_form": {"segregation_energy_eV": {"r²SCAN+rVV10": -1.19, "rev-vdW-DF2": -1.08, "RPBE+D4": -1.24}, "agreement": "The methods agree on the sign. In r²SCAN+rVV10, rev-vdW-DF2 and RPBE+D4 the interface binds the guest. They span 0.16 eV, or 13% of the largest."}, "cohesion": {"method": "The cell is parted between its two materials by 13 Å of vacuum, with a dipole correction, and relaxed. The change in the work of separation is the guest's energy on the faces less that in its lowest form at the interface (Rice and Wang's measure), so a positive one strengthens it and a negative one embrittles it. This is ideal brittle parting, with no plasticity, and it matters only as far as the guest gathers there. r²SCAN+rVV10 relaxed 5 of the potential's forms on the faces. The two materials stay joined at the cell's second interface.", "lab_check": "This sort missed its lab check, of the sign of a guest's effect on adhesion. With the guest in the lowest form that counted on either face, r²SCAN (in some cases r²SCAN+rVV10) had the right sign in 12 of 13 cases where it lowers a measured adhesion, and in 6 of 11 where it raises one (3 of 11 before we found values on oxides' faces unsound, and stopped counting them). With the guest kept on the wire's face those were 9 of 13 and 9 of 11. Most of the measurements are loose, and a bare face can be far more reactive than a real one.", "doubts": ["Some of these results are doubtful; see the notes after them."], "with_the_guest_on_the_face_of_the_wire": {"form": "in place of Cu, 0.7 Å beyond the outermost plane of the face of Cu", "r²SCAN+rVV10": {"site_without_the_guest": {"neighbours": "9 Cu at a mean 2.51 Å"}, "guest_off_that_site_A": 0.66, "guest_to_neighbours_A": {"Cu": [2.63, 2.63, 2.63, 2.63, 2.63, 2.63, 3.02, 3.03, 3.03]}, "largest_move_of_the_host_A": 0.18, "guest_Bader_charge_e": 0.24, "guest_Hirshfeld_moment_muB": 0.0, "change_in_work_function_eV": -0.13, "segregation_energy_eV": -1.53}, "rev-vdW-DF2": {"guest_Hirshfeld_moment_muB": 0.0}, "RPBE+D4": {"guest_Hirshfeld_moment_muB": 0.0}, "change_in_work_of_separation_eV_per_guest": {"r²SCAN+rVV10": -0.34, "rev-vdW-DF2": -0.25, "RPBE+D4": -0.3}, "at_this_coverage": {"r²SCAN+rVV10": {"J_m2": -0.08, "percent_of_the_clean_work": -16.9}}, "agreement": "The methods agree on the sign. In r²SCAN+rVV10, rev-vdW-DF2 and RPBE+D4 it lowers the work of separation of the interface. They span 0.09 eV, or 26% of the largest."}, "with_the_guest_on_the_face_of_the_other_material": {"form": "added, 2.9 Å beyond the outermost plane of the face of C", "r²SCAN+rVV10": {"guest_to_neighbours_A": {"C": [2.77, 3.12, 3.12, 3.13]}, "largest_move_of_the_host_A": 0.11, "guest_Bader_charge_e": 0.15, "guest_Hirshfeld_moment_muB": 1.58, "change_in_work_function_eV": -0.01, "segregation_energy_eV": 2.55}, "rev-vdW-DF2": {"guest_Hirshfeld_moment_muB": 1.52}, "RPBE+D4": {"guest_Hirshfeld_moment_muB": 1.55}, "change_in_work_of_separation_eV_per_guest": {"r²SCAN+rVV10": 3.75, "rev-vdW-DF2": 3.47, "RPBE+D4": 3.41}, "at_this_coverage": {"r²SCAN+rVV10": {"J_m2": 0.91, "percent_of_the_clean_work": 186.2}}, "agreement": "The methods agree on the sign. In r²SCAN+rVV10, rev-vdW-DF2 and RPBE+D4 it raises the work of this parting, which isn't the easiest. They span 0.34 eV, or 9% of the largest."}, "notes_on_the_results": {"doubts": ["In RPBE+D4, on the faces, the program questioned a state or an energy (dispersion_reference_change)."]}}, "structure": {"about": "The lowest form at the interface, relaxed in r²SCAN+rVV10, in Å, from the guest outwards. The interface is normal to z.", "cell": [[7.552, 4.36, 0.0], [-7.552, 4.36, 0.0], [0.0, 0.0, 22.1]], "atoms": "Sn 0.00 0.00 0.00; Cu 1.29 2.23 -0.36; Cu 1.29 -2.23 -0.35; Cu -1.29 2.23 -0.36; Cu -1.29 -2.23 -0.36; Cu -2.58 0.00 -0.36; Cu 2.58 0.00 -0.36; Cu 1.26 0.72 -2.41; Cu -1.26 0.72 -2.41; Cu 0.00 -1.46 -2.42; C -0.45 0.07 3.08; C 0.91 0.41 3.07; C -0.83 -1.27 3.06; C -1.42 1.08 3.04; C 1.88 -0.60 3.04; C 1.30 1.75 3.03; Cu 0.00 2.90 -2.40; Cu 2.51 -1.46 -2.40; Cu -2.51 -1.45 -2.41; C 0.13 -2.28 3.03; C 1.49 -1.94 3.01; C -1.03 2.42 3.00; C -2.19 -1.61 3.02; C 0.33 2.75 3.00; C -2.77 0.74 3.00; Cu 0.00 4.36 -0.37; Cu -3.78 2.18 -0.36; Cu 3.78 2.18 -0.37; C -3.16 -0.60 2.99; C 3.23 -0.27 2.99; C 2.65 2.08 2.99; Cu 2.52 2.90 -2.40; Cu -2.53 2.90 -2.40; Cu 3.78 0.73 -2.40; Cu -3.78 0.73 -2.40; Cu -0.01 1.45 -4.46; Cu 1.25 -0.73 -4.46; Cu -1.27 -0.73 -4.46; C -0.25 -3.62 2.99; C 3.62 1.08 2.99; Cu 5.04 0.00 -0.37; Cu -5.04 0.00 -0.36; C -3.74 1.75 2.97; C 4.20 -1.27 2.97; Cu 2.51 1.45 -4.44; Cu -2.53 1.45 -4.45; Cu -0.01 -2.92 -4.45; C -4.51 -0.94 2.97; Cu 1.25 3.62 -4.44; Cu -1.27 3.62 -4.44; Cu 3.77 -0.73 -4.44; Cu -3.78 -0.73 -4.44; C 4.98 1.41 2.99; C -5.09 1.41 2.97; C -5.48 0.07 2.97; C 0.96 0.43 6.23; C 0.57 -0.91 6.23; C 5.56 -0.94 2.97; C -0.01 1.44 6.22; C -0.78 -1.24 6.23; C -1.36 1.11 6.23; C -1.75 -0.24 6.23; Cu 0.00 -0.01 -6.50; C 5.94 0.41 2.98; C 2.32 0.77 6.23; C 1.54 -1.91 6.24; Cu 6.29 0.72 -2.40; Cu -6.30 0.72 -2.40; C 0.38 2.78 6.23; C -1.17 -2.58 6.24; Cu 5.03 1.45 -4.44; Cu -5.04 1.45 -4.44; Cu 1.26 2.18 -6.49; Cu -1.26 2.17 -6.49; Cu 2.52 0.00 -6.49; Cu 1.26 -2.19 -6.49; Cu -2.52 -0.01 -6.50; Cu -1.26 -2.19 -6.50; C -2.33 2.11 6.23; C -3.11 -0.57 6.24; C 3.28 -0.24 6.24; C 2.90 -1.58 6.24; C 2.70 2.11 6.23; C 1.16 -3.25 6.24; C 1.74 3.12 6.23; C -0.20 -3.59 6.24; C -0.59 3.79 6.23; C -3.49 -1.91 6.24; C -3.69 1.78 6.24; C -6.84 -0.27 2.97; C -4.07 0.43 6.24; C 4.64 0.10 6.24; Cu 0.00 4.35 -6.49; Cu 3.78 2.18 -6.49; Cu -3.78 2.18 -6.49; C 5.03 1.44 6.24; Cu 5.03 -0.01 -6.49; Cu -5.04 -0.01 -6.49; C -5.43 0.10 6.24; C 5.61 -0.91 6.23; Cu 1.26 0.72 -8.54; Cu -1.26 0.72 -8.54; Cu 0.00 -1.46 -8.54; Cu 0.00 2.90 -8.54; Cu 2.51 -1.46 -8.54; Cu -2.52 -1.46 -8.54; Cu 2.52 2.90 -8.54; Cu -2.52 2.90 -8.54; Cu 3.78 0.72 -8.54; Cu -3.78 0.72 -8.54; Cu 0.00 -0.01 9.50; Cu 2.51 -0.01 9.50; Cu 1.25 2.17 9.50; Cu 1.25 -2.19 9.50; Cu -1.27 2.17 9.50; Cu -1.27 -2.19 9.50; Cu -2.52 -0.02 9.50; Cu 3.77 2.17 9.50; Cu -0.01 4.35 9.50; Cu -3.78 2.17 9.50; Cu 6.29 0.72 -8.54; Cu -6.30 0.72 -8.54; Cu -0.01 1.44 -10.57; Cu 1.25 -0.74 -10.58; Cu -1.27 -0.74 -10.58; Cu 5.03 -0.01 9.50; Cu -5.04 -0.01 9.50; Cu 2.51 1.44 -10.58; Cu -2.53 1.44 -10.58; Cu -0.01 -2.92 -10.58; Cu 1.25 3.62 -10.58; Cu -1.27 3.62 -10.58; Cu 3.77 -0.74 -10.58; Cu -3.78 -0.74 -10.58; Cu 5.03 1.44 -10.58; Cu -5.04 1.44 -10.58"}, "run_times": ["r²SCAN+rVV10 stresses of the perfect crystal, for its lattice, in the DFT code (1 atoms): 5 s on 16 vCPUs (AMD EPYC).", "relaxations with the learned potential PET-MAD, which propose the guest's sites, 3 runs (108 to 136 atoms): 135 to 224 s each on 16 vCPUs (AMD EPYC, Intel Xeon).", "r²SCAN+rVV10 relaxation, 19 runs (108 to 137 atoms): 95 to 2,603 s each on 8 vCPUs (AMD EPYC, Intel Xeon).", "r²SCAN+rVV10 single point, with a search for lower electronic states, in the DFT code, 12 runs (108 to 137 atoms): 357 to 5,195 s each on 16 vCPUs (AMD EPYC, Intel Xeon).", "rev-vdW-DF2 stresses of the perfect crystal, for its lattice, in the DFT code (1 atoms): 6 s on 16 vCPUs (AMD EPYC).", "rev-vdW-DF2 single point, with a search for lower electronic states, in the DFT code, 2 runs (108 atoms): 392 to 1,096 s each on 8 vCPUs (AMD EPYC, Intel Xeon).", "RPBE+D4 stresses of the perfect crystal, for its lattice, in the DFT code (1 atoms): 6 s on 16 vCPUs (AMD EPYC).", "RPBE+D4 single point, with a search for lower electronic states, in the DFT code, 2 runs (108 atoms): 452 to 903 s each on 8 vCPUs (AMD EPYC, Intel Xeon).", "rev-vdW-DF2 single point, with a search for lower electronic states, in the DFT code, 4 runs (136 to 137 atoms): 227 to 1,365 s each on 16 vCPUs (AMD EPYC, Intel Xeon).", "RPBE+D4 single point, with a search for lower electronic states, in the DFT code, 4 runs (136 to 137 atoms): 257 to 1,115 s each on 16 vCPUs (AMD EPYC, Intel Xeon).", "r²SCAN+rVV10 relaxation (137 atoms): 1,561 s on 16 vCPUs (AMD EPYC).", "r²SCAN+rVV10 single point, with a search for lower electronic states, in the DFT code (137 atoms): 1,060 s on 32 vCPUs (Intel Xeon).", "rev-vdW-DF2 single point, with a search for lower electronic states, in the DFT code (136 atoms): 24 s on one H200.", "RPBE+D4 single point, with a search for lower electronic states, in the DFT code (136 atoms): 29 s on one H200."]}